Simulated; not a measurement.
{"formula": "NaScZrO4", "space_group": "Pmc2_1", "property": "relaxed structure and formation energy", "method": {"name": "r²SCAN", "program": "dft", "known_error": "On oxides and halides in our tests, it missed measured formation enthalpies by 0.07 eV per atom and volumes by 1% on average. Its competing phases and elements may have used any of our builds. Put on one zero, their energies agreed within 0.13 meV per atom in nine of ten, but about one magnetic run in fifty ended in another state."}, "notes": ["A learned potential took the relaxation's first steps, and DFT finished it. No distortion of lower symmetry was looked for, except any that an order of spins or orbitals brings, so the crystal may be unstable against one.", "The hull is built from a list of measured and predicted phases of these elements, in the same method. Most of those were relaxed by a learned potential and then loosely by DFT, which in a few left the potential's cell as it was.", "In our tests the cohesive energies of 22 transition metals missed by 0.4 eV per atom on average, and a compound carries its elements' errors in proportion.", "A label such as Na1 counts that element's sites, in the structure's order.", "The formation energy is relative to bcc Na, hcp Sc (ferromagnetic in r²SCAN, unlike the real metal; the moments lower that metal by about 40 meV per Sc atom), ω-Zr (lower in r²SCAN than its usual form) and O₂ molecules.", "Our list of phases has no other structure of this formula, so none was compared.", "The relaxed crystal is itself among the listed phases, one from the Materials Project.", "The gap in r²SCAN is typically 20 to 30% too narrow, by our tests."], "values": {"formation_energy_eV_per_atom": -3.368, "energy_above_hull_meV_per_atom": 15, "cohesive_energy_eV_per_atom": 6.53, "band_gap_eV": 4.38, "gap_is_direct": false, "least_direct_gap_eV": 4.4, "density_g_per_cm3": 4.35, "volume_Å3_per_atom": 12.18, "magnetic_order": "none", "dimensions_of_bonding": 3, "is_polar": true, "nearest_neighbours_Å": {"Zr–O": 2.07, "Sc–O": 2.09, "Na–O": 2.48}, "neighbours": {"Na1 and Na2": "8 O at 2.48 to 2.79 Å", "Sc1 and Sc2": "6 O at 2.09 to 2.14 Å [ScO₆ octahedron, angles 78 to 103°]", "Zr1 and Zr2": "6 O at 2.07 to 2.14 Å [ZrO₆ octahedron, angles 80 to 103°]", "O1, O2, O3 and O4": "2 Zr at 2.09 to 2.14 Å, 1 Sc at 2.11 to 2.14 Å and 2 Na at 2.48 to 2.76 Å", "O5 and O8": "1 Zr at 2.08 to 2.09 Å, 2 Sc at 2.09 to 2.12 Å and 2 Na at 2.62 to 2.79 Å", "O6 and O7": "1 Zr at 2.07 to 2.10 Å, 2 Sc at 2.14 Å and 2 Na at 2.49 Å"}, "shortest_distances_of_other_pairs_Å": {"Na–Sc": 3.12, "Na–Zr": 3.12, "Na–Na": 3.19, "Sc–Sc": 3.19, "Zr–Zr": 3.19, "Sc–Zr": 3.26}, "lowest_mixture_of_other_formulas": [{"formula": "NaScO2", "space_group": "R-3m", "share_of_atoms": 0.571, "formation_energy_eV_per_atom": -3.114, "structure_is_from": "the Materials Project"}, {"formula": "ZrO2", "space_group": "P2_1/c", "share_of_atoms": 0.429, "formation_energy_eV_per_atom": -3.742, "structure_is_from": "the Materials Project"}], "energy_above_that_mixture_meV_per_atom": 15}, "structure": {"cell": {"a": 3.192, "b": 11.227, "c": 9.517}, "sites": [["Na", "2a", 0, 0.1071, 0], ["Na", "2b", 0.5, 0.3971, 0.4902], ["Sc", "2a", 0, 0.1375, 0.6746], ["Sc", "2a", 0, 0.359, 0.1685], ["Zr", "2b", 0.5, 0.1434, 0.3246], ["Zr", "2b", 0.5, 0.3613, 0.8152], ["O", "2a", 0, 0.0351, 0.2636], ["O", "2a", 0, 0.2651, 0.3645], ["O", "2a", 0, 0.3256, 0.6731], ["O", "2a", 0, 0.4055, 0.9521], ["O", "2b", 0.5, 0.0947, 0.5363], ["O", "2b", 0.5, 0.1769, 0.8174], ["O", "2b", 0.5, 0.2354, 0.1323], ["O", "2b", 0.5, 0.4685, 0.2278]], "relaxed_in": "r²SCAN", "before_relaxation": {"source": "a calculated one from the Materials Project", "space_group": "Pmc2_1", "cell": {"a": 3.221, "b": 11.374, "c": 9.657}, "sites": [["Na", "2a", 0, 0.1007, 0], ["Na", "2b", 0.5, 0.4003, 0.4882], ["Sc", "2a", 0, 0.1382, 0.6758], ["Sc", "2a", 0, 0.3572, 0.1658], ["Zr", "2b", 0.5, 0.1442, 0.3244], ["Zr", "2b", 0.5, 0.3614, 0.8122], ["O", "2a", 0, 0.0343, 0.265], ["O", "2a", 0, 0.2663, 0.3616], ["O", "2a", 0, 0.3251, 0.6708], ["O", "2a", 0, 0.4044, 0.9499], ["O", "2b", 0.5, 0.097, 0.5369], ["O", "2b", 0.5, 0.1773, 0.8166], ["O", "2b", 0.5, 0.234, 0.1312], ["O", "2b", 0.5, 0.4677, 0.2241]]}}, "notes_on_the_results": {"notes": ["Through its 8 O, Na1 shares faces with 2 Na and 2 Sc, edges with 1 Sc and 4 Zr, and corners with 2 Na, 6 Sc and 2 Zr. Through its 8 O, Na2 shares faces with 2 Na and 2 Zr, edges with 4 Sc and 1 Zr, and corners with 2 Na, 2 Sc and 6 Zr. Through its 6 O, Sc1 shares faces with 2 Na, edges with 2 Sc and 2 Zr, and corners with 6 Na and 4 Zr. Through its 6 O, Sc2 shares edges with 5 Na, 2 Sc and 2 Zr, and corners with 2 Na and 4 Zr. Through its 6 O, Zr1 shares edges with 5 Na, 2 Sc and 2 Zr, and corners with 2 Na and 4 Sc. Through its 6 O, Zr2 shares faces with 2 Na, edges with 2 Sc and 2 Zr, and corners with 6 Na and 4 Sc.", "No moments survive from a start with parallel spins.", "The band gap is indirect, from Γ to the zone-boundary point k = (0, 0.5, 0). At their nearest, the two edges' k-points lie 0.28 Å⁻¹ apart. The least direct gap lies at Γ. Here k is in the reciprocal axes of the conventional cell."]}, "run_times": {"relaxation_and_ground_state": ["The learned potential PET-MAD, first guess at the structure, which DFT may not use (28 atoms): 14 s on 4 vCPUs (Intel Xeon).", "r²SCAN single point, 2 runs (28 atoms): 37 s (24 k-points, spin-polarised) and 39 s (108 k-points) on 4 vCPUs (Intel Xeon 6975P-C).", "r²SCAN relaxation (28 atoms, 24 k-points, 5 steps): 30 s on 4 vCPUs (Intel Xeon 6975P-C).", "r²SCAN single point with band energies, 2 runs (28 atoms, 24 k-points): 28 s (bands at 15 k-points) and 66 s (bands at 70 k-points) on 4 vCPUs (Intel Xeon 6975P-C).", "Together these used 14 vCPU-minutes."]}}